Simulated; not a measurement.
{"formula": "Mg6Ag3Ga", "space_group": "P2_1/m", "property": "electric field gradients and quadrupole couplings", "method": {"name": "r²SCAN", "program": "dft", "known_error": "In our tests on 74 crystals, 83 quadrupole couplings of various elements lay typically 10% from the measured ones, and within 25% four times in five, though small ones can be far off."}, "notes": ["The gradients are for atoms at rest. Vzz is the tensor's principal value of largest size. A coupling is the size of eQVzz/h, for the isotope's tabulated quadrupole moment Q (Stone, IAEA, INDC(NDS)-0833, 2021). A site's number counts its element's sites in the structure's order."], "caution": "Some of these results are doubtful; see the notes after them.", "structure": {"cell": {"a": 8.195, "b": 4.741, "c": 10.074, "beta": 106.3}, "sites": [["Mg", "2e", 0.0379, 0.25, 0.404], ["Mg", "2e", 0.253, 0.25, 0.9892], ["Mg", "2e", 0.347, 0.25, 0.2969], ["Mg", "2e", 0.4356, 0.25, 0.5998], ["Mg", "2e", 0.6584, 0.25, 0.1955], ["Mg", "2e", 0.8679, 0.25, 0.8045], ["Ag", "2e", 0.1477, 0.25, 0.6971], ["Ag", "2e", 0.7393, 0.25, 0.5077], ["Ag", "2e", 0.9607, 0.25, 0.1029], ["Ga", "2e", 0.5613, 0.25, 0.8892]], "relaxed_in": "r²SCAN", "starting_structure": "a calculated one from the Alexandria database"}, "values": {"sites": {"Mg1": {"Vzz_1e21_V_per_m2": 0.29, "asymmetry": 0.06, "isotope": "25Mg", "quadrupole_coupling_size_MHz": 1.42, "highest_NQR_line_MHz": 0.425}, "Mg2": {"Vzz_1e21_V_per_m2": -0.28, "asymmetry": 0.17, "isotope": "25Mg", "quadrupole_coupling_size_MHz": 1.33, "highest_NQR_line_MHz": 0.397}, "Mg3": {"Vzz_1e21_V_per_m2": -0.17, "asymmetry": 0.81, "isotope": "25Mg", "quadrupole_coupling_size_MHz": 0.822, "highest_NQR_line_MHz": 0.224}, "Mg4": {"Vzz_1e21_V_per_m2": 0.34, "asymmetry": 0.74, "isotope": "25Mg", "quadrupole_coupling_size_MHz": 1.62, "highest_NQR_line_MHz": 0.448}, "Mg5": {"Vzz_1e21_V_per_m2": -0.23, "asymmetry": 0.4, "isotope": "25Mg", "quadrupole_coupling_size_MHz": 1.09, "highest_NQR_line_MHz": 0.318}, "Mg6": {"Vzz_1e21_V_per_m2": 0.23, "asymmetry": 0.15, "isotope": "25Mg", "quadrupole_coupling_size_MHz": 1.11, "highest_NQR_line_MHz": 0.332}, "Ag1": {"Vzz_1e21_V_per_m2": 1.31, "asymmetry": 0.29}, "Ag2": {"Vzz_1e21_V_per_m2": 0.36, "asymmetry": 0.28}, "Ag3": {"Vzz_1e21_V_per_m2": -0.8, "asymmetry": 0.13}, "Ga": {"Vzz_1e21_V_per_m2": 1.19, "asymmetry": 0.35, "Vzz_axis": "at 78° to its shortest bond (to Mg)", "isotope": "69Ga", "quadrupole_coupling_size_MHz": 4.92, "highest_NQR_line_MHz": 2.51}}}, "ground_state": {"method": "r²SCAN", "program": "dft", "energy_above_hull_meV_per_atom": 27, "magnetic_order": "none"}, "notes_on_the_results": {"notes": ["At Ga, a coarser mesh of k-points changes the gradient by 20%.", "By Löwdin's projections, Ga's p orbital along the axis of Vzz holds 1.17 electrons, and the two across it 1.17 each on average. These counts move charge from anions to cations, so they compare only between sites with like neighbours, and to about 0.03 electron. In our tests an imbalance of under 0.2 electron followed the gradient poorly.", "At Mg1, Mg2, Mg3, Mg4, Mg5, Mg6, Ag1, Ag2 and Ag3, a coarser mesh of k-points may change the gradient by up to a quarter, or by 0.04 × 10²¹ V/m² where it is small.", "Where the asymmetry is near 1, Vzz's sign and axis say little."]}, "run_times": {"this_property": ["r²SCAN single point with electric field gradients, 2 runs (20 atoms): 20 s (240 k-points) and 34 s (540 k-points) on 16 vCPUs (AMD EPYC).", "r²SCAN single point (20 atoms, 240 k-points): 43 s on 16 vCPUs (Intel Xeon).", "Together these used 26 vCPU-minutes."]}}